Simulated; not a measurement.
{"formula": "VIrP", "space_group": "Pnma", "property": "band gap and magnetic moments under pressure", "method": {"name": "r²SCAN, from cells of slightly less and more volume with the shape and atoms relaxed, at 0 K", "program": "dft", "known_error": "In our tests of r²SCAN on nine mostly stiff crystals without moments, the gap's dE/d ln V was on average 1.0 eV from the measured one and its dE/dP 7 meV per GPa, though a soft crystal's error per GPa can be many times that, and those tests say nothing of a magnet's slopes."}, "notes": ["The slopes leave out spin–orbit coupling, which can change them.", "The remaining notes are on the crystal's structure and ground state.", "r²SCAN can choose the wrong magnetic order, or give one to a crystal that really has none."], "caution": "Some of these results are doubtful; see the notes after them.", "structure": {"cell": {"a": 6.172, "b": 3.767, "c": 6.973}, "sites": [["V", "4c", 0.028, 0.25, 0.1685], ["Ir", "4c", 0.1464, 0.25, 0.5666], ["P", "4c", 0.2585, 0.25, 0.8782]], "relaxed_in": "r²SCAN", "starting_structure": "a calculated one from the Alexandria database"}, "values": {"gap_slope_with_pressure_meV_per_GPa": -2.4, "gap_slope_with_log_volume_eV": 0.53, "least_direct_gap_slope_with_log_volume_eV": 1.07, "log_moment_slope_with_log_volume": 1.72, "hydrostatic_bulk_modulus_GPa": 221}, "ground_state": {"method": "r²SCAN", "program": "dft", "energy_above_hull_meV_per_atom": 0, "band_gap_eV": 0.28, "band_gap_with_spin_orbit_eV": 0.25, "magnetic_order": "antiferromagnetic"}, "notes_on_the_results": {"notes": ["With 1% less and more volume (steps of 0.01 in ln V), and the shape and atoms relaxed, in the same magnetic order, the pressure changes by +2.26 and −2.16 GPa, which is a bulk modulus of 221 GPa. Each 1% of volume changes a by 0.41%, b by 0.34% and c by 0.25%.", "The r²SCAN gap changes by −6 meV when squeezed and by +5 meV when stretched, so dE/d ln V is 0.53 eV and dE/dP is −2.4 meV per GPa.", "The least direct gap changes by −12 meV when squeezed and by +10 meV when stretched, so its dE/d ln V is 1.07 eV and its dE/dP is −4.8 meV per GPa.", "The integral of the spin density's size, which is 0.74 μB per atom, changes by −1.74% when squeezed and by +1.70% when stretched, so d ln m/d ln V is 1.72.", "A slope of under 1 eV in the volume is within the method's error, so even its sign is unsure.", "The remaining notes are on the crystal's structure and ground state.", "Calculated moments can open a gap as narrow as this crystal's in one that is really a metal, as r²SCAN's do in TaSe₂, though a real gap may also be wider."]}, "run_times": {"this_property": ["r²SCAN relaxation in a fixed cell, 6 runs (12 atoms, 224 k-points, spin-polarised): from 26 s (1 step) to 81 s (5 steps) on 16 vCPUs (Intel Xeon), summing to 4.7 min.", "r²SCAN single point with band energies, 3 runs (12 atoms, 224 k-points, spin-polarised): from 37 s (bands at 161 k-points) to 46 s (bands at 164 k-points) on 16 vCPUs (Intel Xeon), summing to 2.1 min.", "Together these used 1.8 vCPU-hours."]}}